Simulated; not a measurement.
{"formula": "WSeS", "space_group": "P-6m2", "property": "electric field gradients and quadrupole couplings", "method": {"name": "r²SCAN+rVV10", "program": "dft", "known_error": "In our tests on 74 crystals, 83 quadrupole couplings of various elements lay typically 10% from the measured ones, and within 25% four times in five, though small ones can be far off."}, "notes": ["The gradients are for atoms at rest. Vzz is the tensor's principal value of largest size. A coupling is the size of eQVzz/h, for the isotope's tabulated quadrupole moment Q (Stone, IAEA, INDC(NDS)-0833, 2021). A site's number counts its element's sites in the structure's order.", "Spin–orbit coupling is left out, which can move the gradients at and beside W. In our tests it moved some heavy elements' by next to nothing, and Bi's in Bi₂Se₃ by over half.", "We haven't compared a gradient at W1 and W2 with measurement, so the known error doesn't cover it.", "The remaining notes are on the crystal's structure and ground state.", "With spin–orbit coupling a gap in r²SCAN+rVV10 is usually too narrow, so it needn't be nearer the real one than the gap without."], "caution": "The crystal's structure or ground state is in some doubt; see the notes after the results.", "values": {"sites": {"W1": {"Vzz_1e21_V_per_m2": -18.9, "asymmetry": 0.0}, "W2": {"Vzz_1e21_V_per_m2": -14.9, "asymmetry": 0.0}, "Se": {"Vzz_1e21_V_per_m2": -7.34, "asymmetry": 0.0}, "S": {"Vzz_1e21_V_per_m2": -5.24, "asymmetry": 0.0, "Vzz_axis": "along c", "isotope": "33S", "quadrupole_coupling_size_MHz": 8.79, "highest_NQR_line_MHz": 4.4}}}, "structure": {"cell": {"a": 3.232, "c": 12.826}, "sites": [["W", "1a", 0, 0, 0], ["W", "1d", "1/3", "2/3", 0.5], ["Se", "2g", 0, 0, 0.3682], ["S", "2h", "1/3", "2/3", 0.1203]], "relaxed_in": "r²SCAN+rVV10", "starting_structure": "a calculated one from the Alexandria database"}, "ground_state": {"method": "r²SCAN+rVV10", "program": "dft", "energy_above_hull_meV_per_atom": 13, "magnetic_order": "none"}, "notes_on_the_results": {"notes": ["By Löwdin's projections, S's p orbital along the axis of Vzz holds 1.56 electrons, and the two across it 1.40 each on average. These counts move charge from anions to cations, so they compare only between sites with like neighbours, and to about 0.03 electron. In our tests an imbalance of under 0.2 electron followed the gradient poorly.", "The remaining notes are on the crystal's structure and ground state.", "The crystal's relaxation began in space group P3m1 with 6 atoms in the primitive cell, and ended within 0.03 Å of the higher symmetry of space group P-6m2.", "At its size, the gap in r²SCAN+rVV10 is typically 20 to 40% too narrow, by our tests, and can be under half the real one."]}, "run_times": {"this_property": ["r²SCAN+rVV10 single point with electric field gradients (6 atoms, 432 k-points): 10 s on 4 vCPUs (AMD EPYC).", "r²SCAN+rVV10 single point (6 atoms, 432 k-points): 10 s on 4 vCPUs (AMD EPYC).", "Together these used 80 vCPU-seconds."]}}